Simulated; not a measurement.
{"formula": "KYCuBr5", "space_group": "C2/c", "property": "refractive index and optical absorption", "method": {"name": "r²SCAN+rVV10 by independent particles, moved to HSE06's gap, without excitons, local fields, phonons or spin–orbit coupling", "program": "dft", "known_error": "In our tests on 54 crystals with direct gaps over 1.2 eV, it missed the refractive index measured below the gap by 3% on average, while Abbe numbers were about a quarter too high, and absorption near the edge was often only half the measured."}, "notes": ["The onsets share the error of HSE06's gap. In our tests on 80 compounds of Cu or Ag, HSE06 missed the measured gap by 0.35 eV on average, and was usually too narrow.", "The remaining notes are on the crystal's structure and ground state.", "r²SCAN binds monovalent Cu in halides too weakly against divalent Cu and the metal, by 0.3 to 0.5 eV for each Cu atom in our tests against measurement. So it makes the real CuCl, CuBr and CuI unstable, and halides with less Cu too stable.", "r²SCAN+rVV10 puts Cu's and Ag's filled d levels too high, so such a compound's gap is typically 1 to 2 eV too narrow, and can close."], "structure": {"cell": {"a": 8.933, "b": 12.011, "c": 10.123, "beta": 111.55}, "sites": [["K", "4e", 0, 0.3686, 0.25], ["Y", "4a", 0, 0, 0], ["Cu", "4e", 0, 0.6855, 0.25], ["Br", "4e", 0, 0.0962, 0.25], ["Br", "8f", 0.1287, 0.2027, 0.6226], ["Br", "8f", 0.1871, 0.423, 0.9484]], "relaxed_in": "r²SCAN+rVV10", "starting_structure": "a calculated one from the Alexandria database"}, "values": {"refractive_index_at_long_wavelengths": 1.84, "electronic_permittivity": 3.37, "refractive_index_at_589_nm": 1.89, "refractive_index_at_589_nm_by_polarisation": {"at 23° from c": 1.85, "at 44° from a": 1.9, "along b": 1.91}, "birefringence_at_long_wavelengths": 0.04, "birefringence_at_589_nm": 0.053, "abbe_number": 22, "onset_of_direct_absorption_at_1_per_μm_eV": 3.72, "onset_above_band_gap_eV": 0.08, "onset_of_direct_absorption_at_10_per_μm_eV": 4.1, "direct_absorption_at_589_nm_per_μm": 0, "efficiency_of_an_ideal_solar_cell_0.5_μm_thick_by_direct_absorption_percent": 0.5}, "ground_state": {"method": "r²SCAN+rVV10", "program": "dft", "energy_above_hull_meV_per_atom": 52, "magnetic_order": "none"}, "notes_on_the_results": {"notes": ["Every transition is moved up by 1.33 eV, which makes the least direct gap 3.63 eV, as in HSE06. That is also its band gap.", "The transition across r²SCAN+rVV10's least direct gap, at Γ, is weak: its Kane energy 2|p|²/m is 0.07 eV, as a mean over polarisations. The first transition at that point whose mean Kane energy is 1 eV or more lies 2.44 eV higher.", "Some polarisation reaches 1 per μm at 3.68 eV, and at 3.85 eV all of them do, a spread of 0.17 eV. The first polarisation lies along b and the last at 8° from c, 90° apart.", "Up to 11 eV, the mean ε₂, smoothed by 0.1 eV, has peaks of 2.5 at 4.4 eV, 3.7 at 6.8 eV and 4.2 at 9.8 eV."]}, "run_times": {"this_property": ["HSE06 single point with band energies (16 atoms, 3×3×3 k-mesh, bands at 6 k-points): 33 s on 32 vCPUs (Intel Xeon).", "r²SCAN+rVV10 single point with independent-particle optics (16 atoms, 45 k-points, 172 bands, k·p interpolation between the k-points): 54 s on 16 vCPUs (Intel Xeon).", "r²SCAN+rVV10 single point with independent-particle optics (16 atoms, 45 k-points, 1 k-point for the optics, 41 empty bands): 31 s on 16 vCPUs (Intel Xeon).", "Together these used 40 vCPU-minutes."]}}